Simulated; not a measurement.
{"material": "amorphous Sb₅₃Te₂₈S₁₉", "nominal_atomic_percent": {"S": 19.0, "Sb": 53.0, "Te": 28.0}, "how_its_cells_were_made": "A learned potential (a NEP) cooled 6 melts of about 100 atoms (starting temperature 1200 K) at 0.7 to 2.1 K/ps, under 0.3 GPa, and another, PET-MAD, annealed them. VASP, in r²SCAN+rVV10 without spin, then relaxed each glass's atoms and volume at 0 K. The melts were cooled under a load, which was chosen to bring six trial glasses near their measured densities. So fast a quench leaves more disorder than a real glass has, and the composition may really crystallise or unmix.", "cell": "Number 4 of 6. One cell's values scatter about the glass's.", "atoms_in_the_cell": {"S": 19, "Sb": 54, "Te": 28}, "structure": {"method": "A learned potential's quench, last relaxed in r²SCAN+rVV10 by our DFT code.", "cubic_cell_side_angstrom": 14.807, "positions_angstrom": {"S": [[4.71, 13.87, 14.33], [8.44, 8.0, 12.62], [10.69, 7.55, 6.32], [12.94, 2.03, 11.01], [10.74, 9.49, 9.92], [7.03, 1.47, 9.61], [8.0, 14.28, 0.15], [2.35, 1.71, 0.57], [11.14, 5.11, 3.74], [2.9, 7.21, 14.58], [4.62, 1.75, 6.71], [7.02, 1.5, 3.96], [6.72, 10.99, 13.38], [0.66, 7.02, 9.45], [3.0, 3.01, 3.78], [13.67, 0.65, 0.29], [5.41, 2.16, 13.01], [6.48, 5.45, 13.86], [12.21, 5.64, 11.16]], "Sb": [[10.07, 12.88, 0.17], [0.46, 9.31, 0.56], [8.04, 3.71, 0.03], [8.43, 9.43, 10.58], [10.51, 11.81, 6.96], [2.45, 6.89, 12.16], [7.88, 14.62, 12.48], [0.23, 8.72, 12.49], [2.97, 11.04, 5.42], [10.89, 7.05, 8.78], [3.34, 9.56, 7.89], [11.68, 0.92, 6.45], [12.97, 11.12, 0.44], [5.4, 4.37, 11.95], [1.36, 14.35, 6.62], [0.26, 3.98, 13.82], [1.48, 6.93, 7.07], [14.27, 9.15, 9.52], [1.32, 4.74, 2.8], [6.27, 8.52, 13.63], [1.43, 0.49, 3.88], [10.92, 0.27, 9.3], [10.94, 7.99, 1.62], [8.32, 7.38, 4.23], [12.66, 7.1, 4.95], [0.13, 0.77, 10.35], [9.41, 11.38, 2.74], [8.93, 3.22, 4.07], [11.96, 10.28, 3.13], [12.72, 12.47, 12.32], [2.77, 4.78, 0.26], [12.0, 4.03, 1.73], [11.85, 0.02, 13.54], [9.77, 12.27, 12.09], [2.5, 13.33, 0.8], [4.69, 2.12, 9.14], [4.94, 5.17, 5.59], [6.77, 11.94, 4.76], [13.48, 13.42, 6.27], [3.17, 1.05, 12.97], [13.24, 4.08, 9.56], [5.06, 9.68, 3.98], [1.5, 11.21, 9.32], [5.73, 10.99, 8.72], [7.05, 1.42, 6.44], [13.43, 6.35, 13.2], [1.02, 9.4, 4.04], [7.9, 3.71, 10.37], [4.4, 1.93, 2.0], [5.12, 12.56, 11.12], [12.76, 14.53, 2.39], [2.75, 11.01, 11.96], [6.02, 7.84, 6.01], [5.99, 12.08, 0.67]], "Te": [[9.37, 2.3, 12.44], [8.91, 13.1, 8.9], [3.46, 10.69, 0.98], [8.08, 7.07, 8.99], [1.74, 3.17, 11.52], [9.89, 13.89, 5.12], [2.69, 7.05, 3.86], [11.22, 9.34, 13.95], [13.63, 1.97, 3.88], [8.39, 10.1, 6.15], [7.41, 4.31, 6.83], [14.26, 5.09, 6.2], [3.42, 14.51, 9.92], [5.34, 13.11, 6.94], [3.53, 5.22, 8.04], [7.97, 8.96, 1.82], [1.07, 13.11, 12.94], [0.56, 1.98, 7.79], [14.12, 9.39, 6.37], [10.31, 5.36, 14.53], [13.91, 7.03, 1.57], [10.12, 1.87, 1.78], [7.22, 5.08, 2.75], [4.2, 14.2, 3.31], [13.13, 13.22, 9.17], [4.75, 8.29, 11.15], [10.8, 3.91, 8.22], [0.23, 12.77, 3.01]]}}, "density": {"method": "The volume that VASP's r²SCAN+rVV10 gave after the learned potential's quench.", "known_error": "It was about 4% under the measured density in 32 chalcogenide glasses and films.", "g_per_cm3": 5.5}, "thermal_conductivity": {"method": "Calculated by the harmonic theory of Allen and Feldman, in r²SCAN+rVV10 without spin, by our plane-wave PAW DFT code. That relaxed the cell's atoms again at its volume, to 0.003 eV/Å, and found its force constants by perturbation theory, at 300 eV and Γ. They were interpolated to 4×4×4 wavevectors. The long-ranged forces of the Born charges are left out in this cell, and the levels there are smeared by 0.05 eV. A mode's diffusivity sums its couplings to the others by the heat flux, and we gave that sum's delta function a Gaussian's standard deviation of 0.32 meV, which is four spacings of the lower half of the modes. The modes have Bose–Einstein statistics, and the structure is frozen at every temperature. Anharmonicity, the long free paths of sound waves, any electrons' heat and a film's interfaces are left out.", "known_error": "It usually reads low, and it failed its check on changes. For about 35 chalcogenide glasses and films at room temperature, it gave a median of about 0.75 of the measured value, and 0.6 to 1.15 for eight in ten. Most bulk selenides read about 0.7, as did Ge₂Sb₂Te₅, the best-measured film, while one laboratory's films and two Te-rich glasses mostly read high. It followed the changes among bulk Ge–Ga–Se glasses, but among like tellurides it did worse than assuming none. Other temperatures are unchecked, and many such glasses soften or crystallise below 600 K.", "cautions": ["Some of these results are doubtful; see the notes after them."], "at_300_k_w_per_m_k": 0.158, "along_x_y_and_z_at_300_k_w_per_m_k": [0.158, 0.157, 0.16], "by_temperature_w_per_m_k": {"100 K": 0.147, "150 K": 0.154, "200 K": 0.156, "250 K": 0.158, "300 K": 0.158, "400 K": 0.159, "500 K": 0.159, "600 K": 0.16}, "notes_on_the_results": {"cautions": ["In this cell, some interpolated modes away from Γ are imaginary, and are left out.", "Its response to a field was very uneven, or off by over 10% by the program's estimate, so it was run again without the field."]}}, "notes_on_the_results": {"remarks": ["2 of the 6 melts showed Bragg peaks at first, and ended amorphous only when cooled again, faster."]}, "run_times": ["r²SCAN+rVV10 relaxation, perturbation theory with a field and Allen–Feldman sums in our DFT code (101 atoms): 1,054 s on 16 vCPUs (AMD EPYC).", "r²SCAN+rVV10 relaxation, perturbation theory and Allen–Feldman sums in our DFT code (101 atoms): 957 s on 16 vCPUs (AMD EPYC)."]}